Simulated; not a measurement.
{"formula": "Y3Mg2Ru", "space_group": "Cmmm", "property": "Mössbauer parameters", "of": {"nucleus": "99Ru"}, "method": {"name": "r²SCAN", "program": "dft", "known_error": "In our tests its isomer shifts missed 11 measured ones by 0.06 mm/s on average, of a range of 1.9."}, "notes": ["The parameters are for atoms at rest. Velocities are for the γ ray of 89.4 keV. The coupling is eQVzz, for the excited level's tabulated quadrupole moment Q of +231 mb (Stone, IAEA, INDC(NDS)-0833, 2021).", "The isomer shift is against Ru metal, from the density at the nucleus by a straight line that is fitted to the measured shifts of 11 sites. Four of those are complex ions, which we calculated in salts of our own choice. We haven't compared this nucleus's calculated couplings with measured ones."], "values": {"sites": {"Ru": {"isomer_shift_mm_per_s": 0.0, "quadrupole_coupling_mm_per_s": -0.13, "Vzz_1e21_V_per_m2": -1.7, "asymmetry": 0.8, "Vzz_axis": "along a"}}}, "structure": {"cell": {"a": 5.02, "b": 14.927, "c": 7.964}, "sites": [["Y", "4k", 0, 0, 0.2807], ["Y", "8n", 0, 0.3252, 0.2909], ["Mg", "2b", 0.5, 0, 0], ["Mg", "2c", 0.5, 0, 0.5], ["Mg", "4i", 0, 0.1663, 0], ["Ru", "4j", 0, 0.161, 0.5]], "relaxed_in": "r²SCAN", "starting_structure": "a calculated one from the Alexandria database"}, "ground_state": {"method": "r²SCAN", "program": "dft", "energy_above_hull_meV_per_atom": 11, "magnetic_order": "none"}, "notes_on_the_results": {"notes": ["By Löwdin's projections, Ru's d orbitals hold 7.54 electrons, and dxy + dx²−y² − (dxz + dyz)/2 − dz² is +0.03, with z along the axis of Vzz. These counts move charge from anions to cations, so they compare only between sites with like neighbours, and to about 0.03 electron. A positive imbalance makes Vzz more positive, but uneven p orbitals, which aren't counted, often outweigh it."]}, "run_times": {"this_property": ["r²SCAN single point with electric field gradients, 2 runs (12 atoms): 11 s (648 k-points) and 11 s (320 k-points) on 16 vCPUs (AMD EPYC).", "r²SCAN single point (12 atoms, 320 k-points): 14 s on 16 vCPUs (Intel Xeon).", "Together these used 9.6 vCPU-minutes."]}}